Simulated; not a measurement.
{"formula": "Ba3AuGa", "space_group": "Fmmm", "property": "electric field gradients and quadrupole couplings", "method": {"name": "r²SCAN", "program": "dft", "known_error": "These runs use's own PAW data, which differ from the ground state's."}, "notes": ["The gradients are for atoms at rest. Vzz is the tensor's principal value of largest size. A coupling is the size of eQVzz/h, for the isotope's tabulated quadrupole moment Q (Stone, IAEA, INDC(NDS)-0833, 2021). A site's number counts its element's sites in the structure's order.", "Spin–orbit coupling is left out, which can move the gradients at and beside Au. In our tests it moved some heavy elements' by next to nothing, and Bi's in Bi₂Se₃ by over half."], "caution": "Some of these results are doubtful; see the notes after them.", "structure": {"cell": {"a": 7.553, "b": 10.201, "c": 18.8}, "sites": [["Ba", "8i", 0, 0, 0.2038], ["Ba", "16m", 0, 0.1964, 0.4065], ["Au", "8f", 0.25, 0.25, 0.25], ["Ga", "8g", 0.1691, 0, 0]], "relaxed_in": "r²SCAN", "starting_structure": "a calculated one from the Alexandria database"}, "values": {"sites": {"Ba1": {"Vzz_1e21_V_per_m2": -5.27, "asymmetry": 0.65, "isotope": "137Ba", "quadrupole_coupling_size_MHz": 30.1, "highest_NQR_line_MHz": 16.0}, "Ba2": {"Vzz_1e21_V_per_m2": -3.12, "asymmetry": 0.8, "isotope": "137Ba", "quadrupole_coupling_size_MHz": 17.8, "highest_NQR_line_MHz": 9.81}, "Au": {"Vzz_1e21_V_per_m2": -15.1, "asymmetry": 0.84, "Vzz_axis": "along c", "isotope": "197Au", "quadrupole_coupling_size_MHz": 200, "highest_NQR_line_MHz": 111}, "Ga": {"Vzz_1e21_V_per_m2": -5.07, "asymmetry": 0.4, "isotope": "69Ga", "quadrupole_coupling_size_MHz": 20.9, "highest_NQR_line_MHz": 10.7}}}, "ground_state": {"method": "r²SCAN", "program": "dft", "energy_above_hull_meV_per_atom": 41, "magnetic_order": "none"}, "notes_on_the_results": {"notes": ["By Löwdin's projections in the DFT code, Au's d orbitals hold 9.68 electrons, and dxy + dx²−y² − (dxz + dyz)/2 − dz² is 0.00, with z along the axis of Vzz. These counts move charge from anions to cations, so they compare only between sites with like neighbours, and to about 0.03 electron. A positive imbalance makes Vzz more positive, but uneven p orbitals, which aren't counted, often outweigh it.", "The gradient at Au is less sure than the known error says. Those of linear gold(I) were 11 to 38% too small, and those of square-planar gold(III) up to 1.9 mm/s off, most of all where the measured one is near zero.", "At Ba1, Ba2 and Ga, a coarser mesh of k-points may change the gradient by up to a quarter, or by 0.04 × 10²¹ V/m² where it is small.", "Where the asymmetry is near 1, Vzz's sign and axis say little."]}, "run_times": {"this_property": ["r²SCAN single point with electric field gradients (10 atoms, 1,152 k-points): 2.2 min on 4 vCPUs (Intel Xeon).", "r²SCAN single point with electric field gradients on a coarser k-mesh as a check (10 atoms, 600 k-points): 1.7 min on 4 vCPUs (Intel Xeon).", "r²SCAN single point (10 atoms, 240 k-points): 53 s on 4 vCPUs (AMD EPYC).", "Together these used 19 vCPU-minutes."]}}